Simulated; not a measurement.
{"formula": "RbTiO(PO4)", "space_group": "Pna2_1", "property": "point defect", "of": {"defect": "O vacancy", "site": ["O", "4a", 0.2227, 0.5511, 0.6837]}, "method": {"name": "r²SCAN supercell at one k-point, searched from several starting structures in PBEsol, corrected for its size, and set against HSE06's band edges", "program": "VASP 6.6.1, with our DFT code for the band edges and the permittivity, and pydefect 0.10.1 for the correction", "known_error": "Seven anion vacancies' levels were 0.6 eV from measured ones on average; formation energies were 0.5 eV off for Schottky and Frenkel pairs, nearly all in halides, and a like calculation of neutral oxygen vacancies was 0.8 eV off."}, "notes": ["In such a compound of Ti, HSE06's gap may be too wide as well as too narrow, and the levels' depths err with it. The edges' error also passes into the formation energies of charged states, and of those with a shallow or localised carrier.", "The remaining notes are on the crystal's structure and ground state.", "In a wide-gap oxide of Ti, V, Nb, Ta, Mo or W, the gap in r²SCAN is typically 0 to 15% below the measured edge of absorption, by our tests."], "caution": "Some of these results are doubtful; see the notes after them.", "values": {"host_band_gap_eV": 4.79, "stable_charges": [2, 1, 0], "further_charges_may_be_stable": true, "transition_levels": [{"charges": "+2/+1", "above_valence_band_eV": 3.61, "below_conduction_band_eV": 1.18}, {"charges": "+1/0", "above_valence_band_eV": null, "below_conduction_band_eV": null}], "formation_energy_with_fermi_level_at_valence_band_top_eV": {"+2": -6.06, "+1": -2.45, "0": null}, "formation_energy_with_fermi_level_in_mid_gap_eV": -1.27, "growth_for_these_energies": {"favours_the_defect": "most", "chemical_potentials_from_elements_at_0_K_eV": {"O": -3.73}, "in_equilibrium_with": ["solid Rb₂Ti₆O₁₃ from the Materials Project", "solid Rb₃P₇ (structure by analogy)", "solid Rb₃PO₄ from the Materials Project"]}, "opposite_growth": {"chemical_potentials_from_elements_at_0_K_eV": {"O": -1.1}, "in_equilibrium_with": ["O₂ gas at 1000 K and 1 bar"], "adds_to_formation_energy_eV": 2.63}, "unpaired_electrons": {"+2": 0, "+1": 1}, "capture_of_a_carrier": {"charge_before": 1, "captures": "hole", "zero_phonon_line_eV": 3.61, "relaxation_energy_eV": 0.62, "mean_phonon_energy_meV": 91, "huang_rhys_factor": 6.8, "classical_barrier_to_nonradiative_capture_eV": 3.58, "emission_peak_if_radiative_eV": 2.99, "emission_width_at_300_K_eV": 0.58}}, "structure": {"cell": {"a": 12.981, "b": 6.525, "c": 10.551}, "sites": [["Rb", "4a", 0.1064, 0.1912, 0], ["Rb", "4a", 0.1165, 0.7828, 0.2487], ["Ti", "4a", 0.1287, 0.4986, 0.5675], ["Ti", "4a", 0.2466, 0.7622, 0.817], ["P", "4a", 0.0004, 0.3351, 0.3123], ["P", "4a", 0.1799, 0.0029, 0.5602], ["O", "4a", 0.0138, 0.4804, 0.4244], ["O", "4a", 0.0139, 0.5388, 0.6894], ["O", "4a", 0.095, 0.8035, 0.8337], ["O", "4a", 0.0978, 0.203, 0.292], ["O", "4a", 0.1133, 0.1922, 0.5887], ["O", "4a", 0.1141, 0.8136, 0.5301], ["O", "4a", 0.2208, 0.4589, 0.4306], ["O", "4a", 0.2227, 0.5511, 0.6837], ["O", "4a", 0.249, 0.4596, 0.1742], ["O", "4a", 0.2488, 0.5438, 0.9449]], "relaxed_in": "r²SCAN", "starting_structure": "a measured one from the Crystallography Open Database"}, "ground_state": {"method": "r²SCAN", "program": "our DFT code", "energy_above_hull_meV_per_atom": 0, "magnetic_order": "none"}, "notes_on_the_results": {"notes": ["Charges from +2 to 0 were calculated, in a supercell of 128 atoms whose images lie 12.4 Å apart. There, at one mean-value k-point, away from Γ, VASP relaxed seven defect structures with PBEsol, and then, with r²SCAN, the best at each charge that the defect held. A relaxation stops, often at its first step in the second functional, once it is predicted to gain under 4 meV more in the first or 8 meV in the second, and that gain is counted. One that runs out of steps may have up to 50 meV left. The size correction (after Kumagai and Oba) uses a static permittivity of 13 to 28 by axis. Of three sites it is on the one that is lowest at a charge of +2, by 0.49 and 0.65 eV in PBEsol. Its other charges were started only there, and on another site its levels may differ. Of the ten sites that O has, only three were calculated.", "Aligned by the mean electrostatic potential, HSE06's valence-band top lies 0.77 eV below r²SCAN's, and its conduction-band bottom 0.50 eV above r²SCAN's, whose gap is 3.52 eV with the supercell's settings. Unless it is said below, a deep level stays put while those edges move, so its depth changes by that edge's shift.", "The level (+1/0) isn't given: a further electron may well be held like the one before it, but this method can't show how deeply. It isn't known whether the defect can turn negative.", "At a charge of +2, its 2 nearest Ti (at first 1.76 to 1.99 Å away) move about 0.35 Å outwards. At a charge of +1, with one unpaired electron and 63% of the atoms' spin on two Ti, its 2 nearest Ti (at first 1.76 to 1.99 Å away) move about 0.3 Å outwards.", "At a charge of +1 the defect can capture a hole from the valence-band top, which frees 3.61 eV. The atoms then move, by 1.5 amu^½ Å in mass-weighted distance, and give 0.62 eV to phonons, so the emission peaks at 2.99 eV. Of that relaxation, 0.32 eV is the correction for the cell's size, mostly for the ions' polarisation beyond it. The motion and its forces are only those within the cell. By the forces that set off that motion, the phonons' mean energy is 91 meV, and so the Huang–Rhys factor is 6.8. That makes the band 0.56 eV wide at half its height in the cold, and 0.58 eV at 300 K. The two states' parabolas cross 3.6 eV up, which is the classical barrier to capture without light. Any error in HSE06's gap passes into these energies. Stiff modes rule the phonons' mean energy, so the Huang–Rhys factor is a lower bound. The hole is taken from its band's edge, though by this method it first traps itself in this crystal, by 0.91 eV, which would lower the zero-phonon line by as much. In our tests in GaN, this method's emission peaks were 0.15 to 0.9 eV too low.", "These further numbers aren't settled. By r²SCAN's own states, at +2, +1 and 0, (+1/0) lies 0.66 eV inside the conduction band. A carrier in a wide orbital is counted from its band edge there, and moves with it from r²SCAN to HSE06. The energy of so spread an electron depends on the cell. At its one k-point, the perfect crystal's lowest empty level lies 0.00 eV above the conduction-band bottom.", "These numbers aren't settled, and are only for information. With the Fermi level at the valence-band top, the formation energy came out at 2.19 eV or less at a charge of 0. A bound isn't a run's energy, but that of the next charge with a weakly bound carrier added.", "O₂ is taken as no richer than at 1000 K and 1 bar, and all else is at 0 K. With the Fermi level less than 3.03 eV above the valence-band top its energy is below zero, so it would form until it had pushed the Fermi level back."]}, "run_times": {"this_property": ["Our DFT code, r²SCAN single point (64 atoms, 12 k-points): 22 s on 4 vCPUs (AMD EPYC).", "Our DFT code, HSE06 single point (64 atoms, 8 k-points): 4.4 min on 32 vCPUs (Intel Xeon).", "Our DFT code, r²SCAN single point with band energies (64 atoms, 45 k-points, bands at 4 k-points): 23 s on 16 vCPUs (AMD EPYC).", "Our DFT code, r²SCAN DFPT Γ-point phonons, permittivity and Born charges with their ground state (64 atoms, 12 k-points, further k-points of its own for the field's response): 13 min on 16 vCPUs (Intel Xeon).", "pydefect, finite-size charge corrections, 9 runs: 2 to 3 s each on 4 vCPUs, summing to 19 s.", "Its runs, timed or not, include those on the perfect crystal, and any on an element, but not those behind its hull of competing phases."]}}